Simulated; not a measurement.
{"title": "Later ligand exchange, on hydroxylated monoclinic ZrO₂(-111), with 4.5 bridging OH per nm²: first ZrBr₄ binds at O–H and loses Br as HBr; and in this step the grafted group loses Br as HBr to another O–H", "sort": "later ligand exchange", "process": "Steps of this sort occur in a precursor's half-cycle of atomic layer deposition. These molecules and this surface are one of many combinations that were calculated for comparison, and need not be a working process.", "equation": "O–H* + O–ZrBr₃* → (O)₂ZrBr₂* + HBr", "notation": "A star marks what is bound to the surface. The atoms before a grafted atom count the surface's hydrogens that its ligands have taken, and it may be bonded to more.", "surface": "hydroxylated monoclinic ZrO₂(-111), with 4.5 bridging OH per nm², carrying the product of O–H* + ZrBr₄ → O–ZrBr₃* + HBr. Its Zr atom is bonded to two O and one OH of the face's own", "molecules": ["ZrBr₄, zirconium tetrabromide", "HBr, hydrogen bromide"], "series": [{"series": "on several surfaces: first ZrBr₄ binds at X–H and loses Br as HBr; and in this step the grafted group loses Br as HBr to another X–H", "what_changes": "the surface", "here": "hydroxylated monoclinic ZrO₂(-111), with 4.5 bridging OH per nm²"}, {"series": "on hydroxylated monoclinic ZrO₂(-111), with 4.5 bridging OH per nm²: first ZrL₄ binds at O–H and loses L as HL; and in this step the grafted group loses L as HL to another O–H", "what_changes": "the ligand L", "here": "Br"}, {"series": "on hydroxylated monoclinic ZrO₂(-111), with 4.5 bridging OH per nm²: ZrBr₄ loses one Br after another, the first as it arrives from the gas", "what_changes": "the number of ligands already lost", "here": 1}], "method": {"slab": "The slab was cut from the bulk crystal, with 3 trilayers, of which the lowest is held. Water was split on it, at places that were sought with the learned potential PET-MAD and ranked in r²SCAN+rVV10. Its back has the same ending, which is held too. The cell has r²SCAN+rVV10's own lattice constants. Every OH bridges two Zr, whereas half of those on the like face of HfO₂ are terminal, so the two differ in their sites as well as their cation. For this record DFT relaxed all but the 45 held atoms of the slab's 129 (Zr₃₇H₁₁O₇₈Br₃), in a periodic cell of 11.97 by 12.18 Å at 114° (1.33 nm²) that is 25 Å high.", "dft": "Plane-wave PAW DFT in our DFT code, with a cutoff of 540 eV (around which the plane waves fade out), the Γ point alone, Gaussian smearing of 0.01 eV and a dipole correction. Each gas is one molecule in a box, at the same cutoff. Structures were converged on r²SCAN+rVV10's own forces, to 0.03 eV/Å unless a doubt says otherwise, by our optimiser, in which a learned potential only chooses the next point. Each energy is then a single point with a search for lower electronic states, magnetic ones included. The values in HSE06-D3(BJ), rev-vdW-DF2, RPBE and ωB97M-V are such single points on r²SCAN+rVV10's structures, and not those methods' own minima or saddles. RPBE has no dispersion term, so can put a state that dispersion binds, as it does a large adsorbed molecule, far too high.", "search": "Paths were searched with the potential PET-MAD (PET-MAD-S 1.6, learned from r²SCAN without spin), with D3(BJ) added. From 21 choices of reacting atoms it relaxed 195 poses with the bonds half made, tried to climb from 33 of them to saddles, and drove the bonds from 20 other starts, and found 15 paths, repeats included. The choices were of these sorts: at an OH bonded to three Zr, with that group's own hydrogen; at an OH bonded to two Zr, with that group's own hydrogen; at an O atom bonded to three Zr, with the proton of a neighbour, an OH bonded to two Zr; with the proton of an OH bonded to two Zr, the Zr keeping the bonds that it has. A second learned potential made 156 further searches for saddles. The path that is given began as the second potential's proposal. 4 of the lowest paths were then tried in DFT. The record gives one that runs downhill from the gas if there is one, and otherwise the lowest, preferring those without side reactions. Each saddle has a negative curvature in DFT, and was followed down on both sides. A lower path, or another reaction altogether, may exist. For the product, DFT also began from a like step's form, with this step's elements put in and relaxed on a learned potential.", "zero_point_terms": "They are harmonic, from the vibrations of 12 atoms at and around the reacting bonds, with all the others held. Each is for r²SCAN+rVV10's own states, and needn't suit a method whose value is between others.", "warnings": "The optimiser's points go through the program's interface for dynamics, which can warn of a trajectory's energy whenever the search jumps to an unrelated structure. A real change of electronic state at a given structure shows against its single point, and is then listed as a doubt."}, "known_errors": ["This sort of step missed our check against measurements. Against 4 measured apparent activation energies, of silanes with silica's OH and of water with Al–CH₃, with zero-point terms added, r²SCAN+rVV10 was off by 0.27 eV on average (31% of their mean size), and too low in 2. On the same structures the error was 0.26 eV (30%) in HSE06-D3(BJ), 0.28 eV (33%) in rev-vdW-DF2, 0.48 eV (56%) in RPBE. Of 5 differences over 0.3 eV between those cases, r²SCAN+rVV10 had the right sign in 3, and was off by 0.45 eV (55%) on average. One reference was measured in supercritical CO₂, and one is our slope through two measured rates. No barrier of a metal precursor, or on a nitride, was checked. As a rough test of energies, one molecule's ligand exchanges in r²SCAN+rVV10 released this share of a whole cycle's measured heat, which includes the film's condensation: 72% for Al₂O₃.", "In 97 random steps of this kind, searched with one potential, a second search with twice the tries found a path more than 0.1 eV lower, or one with no barrier, in 16, where barriers averaged 0.9 eV. Three slower ones hadn't ended, and neither search can find a mechanism that wasn't among its routes.", "On our structures, mostly of non-metals, VASP's single points repeated 133 of r²SCAN+rVV10's barriers to 0.008 eV on average (1% of their mean size), and 159 reaction energies to 0.012 eV (1%). A finer k-mesh moved such values by under 0.01 eV on average (under 1%), and by 0.17 eV at most.", "Energies are electronic ones, extrapolated to no smearing, with no zero-point, thermal or entropy terms and no spin–orbit coupling. They hold for this slab and coverage, and the slab's size wasn't varied for this case."], "doubts": ["Some of these results are doubtful; see the notes after them."], "reacting_bonds": {"site_and_mechanism": "at an OH bonded to two Zr, with that group's own hydrogen", "bonds_to_form": ["H125–Br128", "Zr126–O118"], "bonds_to_break": ["O118–H125"], "bonds_free_to_break_or_stay": ["Zr126–Br128"]}, "outcome": "Three saddles were found on the path. The path's largest rise is from intermediate 2 to the products apart.", "values": [{"quantity": "barrier", "definition": "The energy of saddle 3 less that of intermediate 2. It's the path's largest rise from a minimum to a later saddle.", "eV": {"r²SCAN+rVV10": 2.06, "HSE06-D3(BJ)": 2.07, "rev-vdW-DF2": 1.81, "RPBE": 1.35, "ωB97M-V": 2.16}, "agreement": "The slab's 4 methods with dispersion span 0.35 eV, or 17% of r²SCAN+rVV10's value.", "zero_point_term_to_add_eV": {"r²SCAN+rVV10": -0.12}}, {"quantity": "reverse barrier, out of an earlier well", "definition": "The energy of saddle 1 less that of intermediate 2. It's the largest such rise on the way back from the path's end. Intermediate 2 comes before the step's own change is complete, and from the path's end back to it the largest rise is only 0.16 eV in r²SCAN+rVV10.", "eV": {"r²SCAN+rVV10": 1.58, "HSE06-D3(BJ)": 1.6, "rev-vdW-DF2": 1.49, "RPBE": 1.38, "ωB97M-V": 1.64}, "agreement": "The slab's 4 methods with dispersion span 0.15 eV, or 9% of r²SCAN+rVV10's value.", "zero_point_term_to_add_eV": {"r²SCAN+rVV10": -0.02}}, {"quantity": "largest rise", "definition": "Each method's own largest rise from one state to a later one, between the reactants and the products, among the states that it calculated. In r²SCAN+rVV10 it's from intermediate 2 to the products apart.", "eV": {"r²SCAN+rVV10": 2.47, "HSE06-D3(BJ)": 2.57, "rev-vdW-DF2": 2.18, "RPBE": 1.4, "ωB97M-V": 2.59}, "agreement": "The slab's 4 methods with dispersion span 0.41 eV, or 17% of r²SCAN+rVV10's value.", "zero_point_term_to_add_eV": {"r²SCAN+rVV10": -0.16}}, {"quantity": "reaction energy"}, {"quantity": "reaction energy to the lowest product found"}, {"quantity": "reaction energy before anything leaves"}, {"quantity": "desorption energy of what leaves", "definition": "The energy of the products apart less that of the path's end. It includes the surface's relaxation afterwards, and no barrier to it was searched for.", "eV": {"r²SCAN+rVV10": 0.57, "HSE06-D3(BJ)": 0.64, "rev-vdW-DF2": 0.48, "RPBE": -0.03, "ωB97M-V": 0.6}, "agreement": "The slab's 4 methods with dispersion agree on the sign, and span 0.16 eV, or 28% of r²SCAN+rVV10's value.", "zero_point_term_to_add_eV": {"r²SCAN+rVV10": -0.04}}], "rate_constants": {"about": "log₁₀ of rates in s⁻¹ over one saddle at one site, by harmonic transition-state theory. Each takes its method's energies, and r²SCAN+rVV10's quantum vibrations of the atoms that the zero-point terms cover, with those under 50 cm⁻¹ raised to that. The spread is that of the methods with dispersion. It isn't the whole error, since tunnelling, other paths, anharmonic motion and the other atoms' entropy are left out. None is given where a barrier is too low for the theory, or from a molecule that the method binds by under 3kT. They haven't been checked against measurements, and aren't rates of growth or etching.", "tables": [{"of": "From intermediate 2 over saddle 3. The products lie above this saddle, so the whole step can be far slower.", "rates": [{"celsius": 100, "log10_per_second": {"r²SCAN+rVV10": -13.2, "HSE06-D3(BJ)": -13.3, "rev-vdW-DF2": -9.9, "RPBE": -3.6, "ωB97M-V": -14.6}, "spread_in_decades": 4.7}, {"celsius": 200, "log10_per_second": {"r²SCAN+rVV10": -7.6, "HSE06-D3(BJ)": -7.7, "rev-vdW-DF2": -5.0, "RPBE": 0.0, "ωB97M-V": -8.7}, "spread_in_decades": 3.7}, {"celsius": 300, "log10_per_second": {"r²SCAN+rVV10": -3.9, "HSE06-D3(BJ)": -4.0, "rev-vdW-DF2": -1.8, "RPBE": 2.4, "ωB97M-V": -4.8}, "spread_in_decades": 3.0}, {"celsius": 400, "log10_per_second": {"r²SCAN+rVV10": -1.4, "HSE06-D3(BJ)": -1.4, "rev-vdW-DF2": 0.5, "RPBE": 4.0, "ωB97M-V": -2.1}, "spread_in_decades": 2.6}]}, {"of": "Backwards from intermediate 2 over saddle 1.", "rates": [{"celsius": 100, "log10_per_second": {"r²SCAN+rVV10": -8.5, "HSE06-D3(BJ)": -8.8, "rev-vdW-DF2": -7.3, "RPBE": -5.8, "ωB97M-V": -9.4}, "spread_in_decades": 2.1}, {"celsius": 200, "log10_per_second": {"r²SCAN+rVV10": -4.0, "HSE06-D3(BJ)": -4.2, "rev-vdW-DF2": -3.1, "RPBE": -1.9, "ωB97M-V": -4.7}, "spread_in_decades": 1.6}, {"celsius": 300, "log10_per_second": {"r²SCAN+rVV10": -1.1, "HSE06-D3(BJ)": -1.3, "rev-vdW-DF2": -0.3, "RPBE": 0.7, "ωB97M-V": -1.7}, "spread_in_decades": 1.4}, {"celsius": 400, "log10_per_second": {"r²SCAN+rVV10": 0.9, "HSE06-D3(BJ)": 0.8, "rev-vdW-DF2": 1.6, "RPBE": 2.5, "ωB97M-V": 0.5}, "spread_in_decades": 1.1}]}]}, "notes": ["The first search's path had its top at +1.56 eV from the surface before the step in r²SCAN+rVV10, and a saddle at which none of the step's bonds was clearly changing. So the search was repeated from another seed. That gave a path whose saddles and end reach +1.60 eV, and whose last energy, with any further reactions, is +2.14 eV. It was less sound or not clearly better, so this record gives the first. The first's last energy is +1.97 eV."], "states": {"about": "All of these are r²SCAN+rVV10's, unless a key names another method. An atom's number is its place in the cell, and a bonded neighbour is any atom within about 1.3 times the sum of the covalent radii, which at a saddle can be a mere contact. Energies count from the surface before the step, with any arriving gas far away. An imaginary wavenumber is from DFT's curvature along a direction that the optimiser's model gave, so its size is a lower limit. Stiff vibrations are the harmonic ones above 1300 cm⁻¹, of the atoms around the reacting bonds alone. A slab's gap and edges are those of the whole thin slab at its k-points, surface states and underside included, so they aren't the material's own. Where a molecule has no bound empty level, its LUMO is a state of its box. The dipole is the whole cell's, and is positive where its positive end is on top.", "in_order": [{"state": "the surface before the step", "is": "a minimum", "energy_eV": 0.0, "lengths_Å": {"H125–Br128": 6.03, "Zr126–O118": 5.25, "O118–H125": 0.97, "Zr126–Br128": 2.58}, "stiff_vibrations_per_cm": [3614, 3740], "bonded_neighbours_Å": {"O118": "H125 0.97, Zr98 2.15, Zr91 2.38", "H125": "O118 0.97", "Zr126": "O119 1.88, O110 2.10, O115 2.34, Br128 2.58, Br127 2.70, Br129 2.81", "Br128": "Zr126 2.58"}, "bader_charges_e": {"O118": -1.3, "H125": 0.58, "Zr126": 2.43, "Br128": -0.66}, "gap_eV": {"r²SCAN+rVV10": 3.95, "HSE06-D3(BJ)": 4.88}, "band_edges_from_the_vacuum_eV": {"r²SCAN+rVV10": {"highest_filled": -7.21, "lowest_empty": -3.26}, "HSE06-D3(BJ)": {"highest_filled": -7.73, "lowest_empty": -2.86}}, "dipole_e_Å": -0.85}, {"state": "the path's start", "is": "a minimum", "energy_eV": 0.0, "lengths_Å": {"H125–Br128": 6.03, "Zr126–O118": 5.25, "O118–H125": 0.97, "Zr126–Br128": 2.58}}, {"state": "saddle 1", "is": "a saddle", "energy_eV": 1.07, "lengths_Å": {"H125–Br128": 5.77, "Zr126–O118": 3.9, "O118–H125": 0.96, "Zr126–Br128": 2.81}, "angles_deg": {"O118–H125–Br128": 97, "Zr126–Br128–H125": 146, "H125–O118–Zr126": 78, "Br128–Zr126–O118": 131}, "imaginary_wavenumber_per_cm": 110, "stiff_vibrations_per_cm": [3751, 3787], "bonded_neighbours_Å": {"O118": "H125 0.96, Zr105 2.05", "H125": "O118 0.96", "Zr126": "O119 1.90, O110 2.12, O115 2.30, Br129 2.57, Br127 2.79, Br128 2.81", "Br128": "Zr126 2.81, Zr100 3.01"}, "bader_charges_e": {"O118": -1.23, "H125": 0.57, "Zr126": 2.43, "Br128": -0.69}, "gap_eV": {"r²SCAN+rVV10": 3.57, "HSE06-D3(BJ)": 4.45}, "dipole_e_Å": -1.14, "other_bonds_since_the_reactants": "Zr100–Br128 and Zr105–O118 formed, and Zr91–O118, Zr98–O118 and Zr105–Br129 parted"}, {"state": "intermediate 1", "is": "a minimum", "energy_eV": -0.2, "lengths_Å": {"H125–Br128": 4.53, "Zr126–O118": 2.2, "O118–H125": 0.96, "Zr126–Br128": 4.91}, "stiff_vibrations_per_cm": [3751, 3792], "bonded_neighbours_Å": {"O118": "H125 0.96, Zr105 2.15, Zr126 2.20", "H125": "O118 0.96", "Zr126": "O119 1.90, O118 2.20, O110 2.23, O115 2.27, Br129 2.54, Br127 2.69", "Br128": "Zr100 2.71"}, "bader_charges_e": {"O118": -1.27, "H125": 0.59, "Zr126": 2.5, "Br128": -0.69}, "gap_eV": {"r²SCAN+rVV10": 3.42, "HSE06-D3(BJ)": 4.28}, "dipole_e_Å": -1.11, "other_bonds_since_the_reactants": "Zr100–Br128 and Zr105–O118 formed, and Zr91–O118, Zr98–O118 and Zr105–Br129 parted"}, {"state": "saddle 2", "is": "a saddle", "energy_eV": -0.18, "lengths_Å": {"H125–Br128": 4.04, "Zr126–O118": 2.2, "O118–H125": 0.96, "Zr126–Br128": 5.47}, "angles_deg": {"O118–H125–Br128": 126, "Zr126–Br128–H125": 152, "H125–O118–Zr126": 117, "Br128–Zr126–O118": 142}, "imaginary_wavenumber_per_cm": 33, "stiff_vibrations_per_cm": [3751, 3791], "bonded_neighbours_Å": {"O118": "H125 0.96, Zr105 2.15, Zr126 2.20", "H125": "O118 0.96", "Zr126": "O119 1.90, O118 2.20, O110 2.21, O115 2.27, Br129 2.55, Br127 2.69", "Br128": "Zr100 2.80"}, "bader_charges_e": {"O118": -1.27, "H125": 0.6, "Zr126": 2.5, "Br128": -0.71}, "gap_eV": {"r²SCAN+rVV10": 3.61, "HSE06-D3(BJ)": 4.47}, "dipole_e_Å": -1.08, "other_bonds_since_the_reactants": "Zr100–Br128 and Zr105–O118 formed, and Zr91–O118, Zr98–O118 and Zr105–Br129 parted"}, {"state": "intermediate 2", "is": "a minimum", "energy_eV": -0.5, "lengths_Å": {"H125–Br128": 2.57, "Zr126–O118": 2.16, "O118–H125": 0.97, "Zr126–Br128": 5.36}, "stiff_vibrations_per_cm": [3735, 3752], "bonded_neighbours_Å": {"O118": "H125 0.97, Zr105 2.14, Zr126 2.16", "H125": "O118 0.97", "Zr126": "O119 1.91, O118 2.16, O110 2.20, O115 2.30, Br129 2.55, Br127 2.68", "Br128": "Zr98 2.76"}, "bader_charges_e": {"O118": -1.29, "H125": 0.61, "Zr126": 2.5, "Br128": -0.7}, "gap_eV": {"r²SCAN+rVV10": 4.01, "HSE06-D3(BJ)": 4.92}, "dipole_e_Å": -0.95, "other_bonds_since_the_reactants": "Zr98–Br128 and Zr105–O118 formed, and Zr91–O118, Zr98–O118 and Zr105–Br129 parted"}, {"state": "saddle 3", "is": "a saddle", "energy_eV": 1.56, "lengths_Å": {"H125–Br128": 1.43, "Zr126–O118": 1.99, "O118–H125": 3.24, "Zr126–Br128": 5.89}, "angles_deg": {"O118–H125–Br128": 169, "Zr126–Br128–H125": 162, "H125–O118–Zr126": 145, "Br128–Zr126–O118": 143}, "imaginary_wavenumber_per_cm": 32, "stiff_vibrations_per_cm": [2552, 3761], "bonded_neighbours_Å": {"O118": "Zr105 1.97, Zr126 1.99", "H125": "Br128 1.43", "Zr126": "O119 1.98, O118 1.99, O110 2.33, O115 2.35, Br129 2.55, Br127 2.69", "Br128": "H125 1.43"}, "bader_charges_e": {"O118": -1.21, "H125": 0.16, "Zr126": 2.49, "Br128": -0.14}, "gap_eV": {"r²SCAN+rVV10": 3.86, "HSE06-D3(BJ)": 4.79}, "dipole_e_Å": -0.96, "other_bonds_since_the_reactants": "Zr105–O118 formed, and Zr91–O118, Zr98–O118 and Zr105–Br129 parted"}, {"state": "the path's end", "is": "a minimum", "energy_eV": 1.4, "lengths_Å": {"H125–Br128": 1.43, "Zr126–O118": 1.98, "O118–H125": 5.11, "Zr126–Br128": 4.46}, "stiff_vibrations_per_cm": [2580, 3760], "bonded_neighbours_Å": {"O118": "Zr105 1.97, Zr126 1.98", "H125": "Br128 1.43", "Zr126": "O118 1.98, O119 1.98, O110 2.33, O115 2.35, Br129 2.55, Br127 2.69", "Br128": "H125 1.43, Zr100 3.10"}, "bader_charges_e": {"O118": -1.2, "H125": 0.15, "Zr126": 2.49, "Br128": -0.1}, "gap_eV": {"r²SCAN+rVV10": 3.88, "HSE06-D3(BJ)": 4.82}, "dipole_e_Å": -0.88, "other_bonds_since_the_reactants": "Zr100–Br128 and Zr105–O118 formed, and Zr91–O118, Zr98–O118 and Zr105–Br129 parted"}, {"state": "the surface after the step", "is": "a minimum", "lengths_Å": {"Zr126–O118": 1.98}, "stiff_vibrations_per_cm": [3760], "bonded_neighbours_Å": {"O118": "Zr105 1.96, Zr126 1.98", "Zr126": "O119 1.98, O118 1.98, O110 2.35, O115 2.35, Br129 2.55, Br127 2.69"}, "bader_charges_e": {"O118": -1.2, "Zr126": 2.49}, "gap_eV": {"r²SCAN+rVV10": 3.81, "HSE06-D3(BJ)": 4.74}, "band_edges_from_the_vacuum_eV": {"r²SCAN+rVV10": {"highest_filled": -7.28, "lowest_empty": -3.47}, "HSE06-D3(BJ)": {"highest_filled": -7.84, "lowest_empty": -3.1}}, "dipole_e_Å": -1.02, "other_bonds_since_the_reactants": "Zr105–O118 formed, and Zr91–O118, Zr98–O118 and Zr105–Br129 parted"}, {"state": "the leaving gas", "is": "a molecule of HBr", "lengths_Å": {"H125–Br128": 1.42}, "stiff_vibrations_per_cm": [2637], "bonded_neighbours_Å": {"H125": "Br128 1.42", "Br128": "H125 1.42"}, "bader_charges_e": {"H125": 0.13, "Br128": -0.13}, "homo_lumo_gap_eV": {"r²SCAN+rVV10": 6.8, "HSE06-D3(BJ)": 7.32}}]}, "structures": {"about": "Positions in Å of the reacting groups and the atoms that hold them, with the vacuum along +z. The slab is periodic in its plane, so two bonded atoms may be printed a cell apart. The minima and saddles are r²SCAN+rVV10's.", "the path's start": "Zr91 -3.46 12.82 14.10; Zr98 -3.65 9.53 14.23; Zr100 5.26 10.78 14.30; Zr105 -0.71 10.91 14.73; O110 0.86 12.51 14.92; O115 1.27 10.21 15.82; O118 -3.56 11.08 15.72; O119 2.90 13.25 16.33; H125 8.98 11.08 16.51; Zr126 1.42 12.26 16.93; Br127 0.11 14.58 17.38; Br128 2.61 10.87 18.74; Br129 -1.02 11.06 17.64", "saddle 1": "Zr91 -3.45 12.89 14.03; Zr98 -3.62 9.42 14.25; Zr100 5.23 10.73 14.54; Zr105 -0.76 10.94 14.79; O110 0.86 12.46 14.96; O115 1.13 10.18 15.92; O118 -1.92 10.72 16.47; O119 2.88 13.51 16.25; H125 9.88 11.52 16.99; Zr126 1.66 12.20 16.90; Br127 0.01 14.41 17.31; Br128 4.15 10.96 17.33; Br129 0.88 11.36 19.19", "saddle 2": "Zr91 -3.48 12.90 13.98; Zr98 -3.70 9.43 14.18; Zr100 5.25 10.75 14.52; Zr105 -0.74 10.92 14.73; O110 0.78 12.49 14.83; O115 1.26 10.14 15.83; O118 -0.76 11.22 16.86; O119 2.79 13.04 16.36; H125 10.47 11.77 17.16; Zr126 1.25 12.11 16.96; Br127 -0.05 14.42 17.42; Br128 6.56 10.80 17.00; Br129 2.02 10.86 19.04", "saddle 3": "Zr91 -3.48 12.89 14.01; Zr98 -3.65 9.40 14.17; Zr100 5.26 10.72 14.44; Zr105 -0.73 10.95 14.79; O110 0.74 12.50 14.77; O115 1.39 10.12 15.81; O118 -0.69 11.18 16.74; O119 2.72 12.92 16.37; H125 8.19 10.96 17.70; Zr126 1.05 12.08 17.04; Br127 -0.06 14.51 17.37; Br128 6.78 11.02 17.90; Br129 1.86 10.98 19.20", "the path's end": "Zr91 -3.48 12.89 14.02; Zr98 -3.65 9.40 14.17; Zr100 5.25 10.73 14.47; Zr105 -0.73 10.96 14.78; O110 0.74 12.50 14.78; O115 1.41 10.11 15.82; O118 -0.67 11.17 16.73; O119 2.75 12.84 16.37; H125 6.41 10.21 17.87; Zr126 1.06 12.07 17.05; Br127 -0.03 14.51 17.37; Br128 5.40 11.17 17.53; Br129 1.79 11.05 19.27"}, "notes_on_the_results": {"doubts": ["At saddle 3 none of the step's own bonds is clearly forming or breaking: each is either well beyond a bond's length or little changed by the unstable mode, in which H125 moves most. So it's either a very loose saddle or that of another motion on the way, such as a group's turning. Values that rest on it are this path's, and a better path may lie lower.", "The step draws O115 and O118, which are to hold Zr126, from 4.9 to 2.5 Å apart. Its energies include any strain of that, and may be far lower at a closer pair.", "This path's product lies 0.5 eV above the lowest that was found in r²SCAN+rVV10, so the rise to it is this path's alone, and the step's may be far lower."]}, "run_times": ["search for the lowest product with the learned potential PET-MAD and D3(BJ), 2 runs (129 to 131 atoms): 495 to 651 s each on 16 vCPUs (AMD EPYC).", "first guesses at the step's saddles with the learned potential PET-MAD and D3(BJ), 3 runs (129 to 131 atoms): 535 to 560 s each on 16 vCPUs (AMD EPYC, Intel Xeon).", "relaxations with a learned potential, and not DFT, 2 runs (127 to 129 atoms): 19 to 39 s each on one shared H100.", "checks of the proposed structures with the learned potential PET-MAD and D3(BJ), 4 runs (129 to 131 atoms): 43 to 245 s each on 8 vCPUs (AMD EPYC, Intel Xeon).", "r²SCAN+rVV10 relaxation in our DFT code, with the learned potential PET-MAD choosing the steps, 20 runs (126 to 129 atoms): 38 to 198 s each on 16 vCPUs (AMD EPYC, AMD EPYC 9755, Intel Xeon).", "r²SCAN+rVV10 single point in our DFT code, with a search for lower electronic states, 34 runs (126 to 129 atoms): 71 to 290 s each on 16 vCPUs (AMD EPYC, AMD EPYC 9755, Intel Xeon).", "r²SCAN+rVV10 relaxation of a molecule in our DFT code, with the learned potential PET-MAD choosing the steps, 3 runs (2 to 5 atoms): 11 to 46 s each on 8 vCPUs (AMD EPYC).", "r²SCAN+rVV10 single point of a molecule in our DFT code, with a search for lower electronic states, 3 runs (2 to 5 atoms): 23 to 69 s each on 8 vCPUs (AMD EPYC, AMD EPYC 9755).", "relaxations with the learned potential PET-MAD and D3(BJ), 2 runs (127 to 129 atoms): 65 to 89 s each on 16 vCPUs (AMD EPYC, Intel Xeon).", "search for the step's paths with the learned potential PET-MAD and D3(BJ), 2 runs (129 atoms): 6,005 to 6,066 s each on 16 vCPUs (AMD EPYC).", "searches for saddles and their ends with a learned potential, and not DFT, 6 runs (129 atoms): 33 to 356 s each on one shared H100.", "turning groups about their bonds, with no energies, 2 runs: 2 to 3 s each on 4 vCPUs (AMD EPYC).", "r²SCAN+rVV10 search for saddles and their ends in our DFT code, with the learned potential PET-MAD choosing the steps, 2 runs (129 atoms): 576 to 2,646 s each on 16 vCPUs (AMD EPYC, Intel Xeon).", "rev-vdW-DF2 single point in our DFT code, with a search for lower electronic states, 4 runs (127 to 129 atoms): 51 to 100 s each on 16 vCPUs (AMD EPYC, AMD EPYC 9755, Intel Xeon).", "RPBE single point in our DFT code, with a search for lower electronic states, 4 runs (127 to 129 atoms): 32 to 70 s each on 16 vCPUs (AMD EPYC, AMD EPYC 9755).", "HSE06-D3(BJ) single point in our DFT code, with a search for lower electronic states, 4 runs (127 to 129 atoms): 17 to 22 s each on one H100.", "ωB97M-V single point in our DFT code, with a search for lower electronic states, 4 runs (127 to 129 atoms): 39 to 64 s each on one H100.", "rev-vdW-DF2 single point of a molecule in our DFT code, with a search for lower electronic states, 2 runs (2 atoms): 16 to 28 s each on 8 vCPUs (AMD EPYC 9755, Intel Xeon).", "RPBE single point of a molecule in our DFT code, with a search for lower electronic states, 2 runs (2 atoms): 7 to 14 s each on 8 vCPUs (AMD EPYC, Intel Xeon).", "HSE06-D3(BJ) single point of a molecule in our DFT code, with a search for lower electronic states, 2 runs (2 atoms): 12 to 15 s each on 8 vCPUs (AMD EPYC 9755, Intel Xeon).", "ωB97M-V single point of a molecule in our DFT code, with a search for lower electronic states, 2 runs (2 atoms): 39 to 44 s each on 8 vCPUs (AMD EPYC 9755, Intel Xeon).", "rev-vdW-DF2 single points on 7 structures in our DFT code, with a search for lower electronic states (129 atoms): 355 s on 16 vCPUs (AMD EPYC).", "RPBE single points on 7 structures in our DFT code, with a search for lower electronic states (129 atoms): 200 s on 16 vCPUs (AMD EPYC).", "HSE06-D3(BJ) single points on 7 structures in our DFT code, with a search for lower electronic states (129 atoms): 116 s on one H100.", "ωB97M-V single points on 7 structures in our DFT code, with a search for lower electronic states (129 atoms): 282 s on one H100.", "r²SCAN+rVV10 force constants by finite differences in our DFT code, 12 runs (127 to 129 atoms): 365 to 1,875 s each on 16 vCPUs (AMD EPYC, AMD EPYC 9755, Intel Xeon).", "r²SCAN+rVV10 force constants by finite differences in our DFT code, 2 runs (2 atoms): 37 to 128 s each on 8 vCPUs (AMD EPYC, Intel Xeon).", "rev-vdW-DF2 single points on 3 structures in our DFT code, with a search for lower electronic states (129 atoms): 203 s on 16 vCPUs (Intel Xeon 6975P-C).", "RPBE single points on 3 structures in our DFT code, with a search for lower electronic states (129 atoms): 255 s on 16 vCPUs (Intel Xeon).", "HSE06-D3(BJ) single points on 3 structures in our DFT code, with a search for lower electronic states (129 atoms): 55 s on one H100.", "ωB97M-V single points on 3 structures in our DFT code, with a search for lower electronic states (129 atoms): 152 s on one H100."]}